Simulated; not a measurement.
{"formula": "CeYbS3", "space_group": "Cmcm", "property": "electric field gradients and quadrupole couplings", "method": {"name": "r²SCAN", "program": "dft", "known_error": "In our tests on 74 crystals, none a known magnet or with a U, 83 quadrupole couplings lay typically 10% from the measured ones, but small ones can be far off, and in four salts with nearly degenerate d orbitals Fe's Mössbauer splittings were mostly 1.6 to 3 times too large."}, "notes": ["The gradients are for atoms at rest. Vzz is the tensor's principal value of largest size. A coupling is the size of eQVzz/h, for the isotope's tabulated quadrupole moment Q (Stone, IAEA, INDC(NDS)-0833, 2021). A site's number counts its element's sites in the structure's order.", "Spin–orbit coupling is left out, which can move the gradients at and beside Ce and Yb. In our tests it moved some heavy elements' by next to nothing, and Bi's in Bi₂Se₃ by over half.", "The gradients are those of the magnetic state, whose order, uneven filling of the orbitals or slight distortion can give a site a gradient or an asymmetry that the structure's symmetry forbids. Where it makes a site's atoms differ, the largest is given. An NQR line leaves out the hyperfine field of that order, which would split it.", "The remaining notes are on the crystal's structure and ground state.", "r²SCAN leaves the 4f electron of trivalent Ce at the Fermi level, which can make an insulator a metal. A partly filled 4f shell has several states in r²SCAN, and a calculation can end in one that is up to 0.1 eV per atom above the lowest. r²SCAN binds trivalent Yb too weakly, by about 0.6 eV for each Yb atom beyond its usual error, and divalent YbCl₂ by 0.4, in our tests against measurement. It also puts Yb's filled 4f levels too high, which narrows the gap of a compound of divalent Yb or closes it.", "r²SCAN can give a metal moments that are too large, or that the real one lacks, and can choose the wrong order."], "caution": "Some of these results are doubtful; see the notes after them.", "values": {"sites": {"Ce": {"Vzz_1e21_V_per_m2": null}, "Yb": {"Vzz_1e21_V_per_m2": null}, "S1": {"Vzz_1e21_V_per_m2": 1.34, "asymmetry": 0.83, "Vzz_axis": "along b", "isotope": "33S", "quadrupole_coupling_size_MHz": 2.25, "highest_NQR_line_MHz": 1.24}, "S2": {"Vzz_1e21_V_per_m2": -1.36, "asymmetry": 0.67, "Vzz_axis": "at 65° to its shortest bond (to Yb)", "isotope": "33S", "quadrupole_coupling_size_MHz": 2.28, "highest_NQR_line_MHz": 1.22}}}, "structure": {"cell": {"a": 3.898, "b": 12.758, "c": 9.374}, "sites": [["Ce", "4c", 0, 0.2516, 0.25], ["Yb", "4a", 0, 0, 0], ["S", "4c", 0, 0.9049, 0.25], ["S", "8f", 0, 0.3565, 0.566]], "relaxed_in": "r²SCAN", "starting_structure": "a calculated one from the Materials Project"}, "ground_state": {"method": "r²SCAN", "program": "dft", "energy_above_hull_meV_per_atom": 0, "magnetic_order": "antiferromagnetic"}, "notes_on_the_results": {"notes": ["In 10²¹ V/m², Vzz comes out as −9.6 (asymmetry 0.53) at Ce and −3.52 (asymmetry 0.08) at Yb. That isn't given as a value, since the f shell may be partly filled, and this calculation can't be relied on for which of its orbitals are filled.", "Where the asymmetry is near 1, Vzz's sign and axis say little.", "The remaining notes are on the crystal's structure and ground state.", "With an open 4f shell on Yb, the crystal may really have a gap: in our tests r²SCAN left none in NaYbS₂, to which HSE06 gave 2.2 eV."]}, "run_times": {"this_property": ["r²SCAN single point with electric field gradients, with its SCF unconverged, 2 runs (20 atoms, 400 k-points, spin-polarised): 8.5 to 18 min each on 16 vCPUs (AMD EPYC).", "r²SCAN single point with electric field gradients (20 atoms, 400 k-points, spin-polarised): 21 min on 32 vCPUs (AMD EPYC).", "r²SCAN single point with electric field gradients, 2 runs (20 atoms, 210 k-points, spin-polarised): 24 to 55 min each on 16 vCPUs (AMD EPYC).", "r²SCAN single point (20 atoms, 240 k-points, spin-polarised): 26 min on 16 vCPUs (AMD EPYC).", "Together these used 47 vCPU-hours."]}}